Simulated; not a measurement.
{"material": "amorphous SiO₂/largely crystalline HfO₂ with an oxide layer of 75% Sc and 25% Ag", "family": "dipole layers between amorphous silica and largely crystalline hafnia", "design": {"dopant": "Sc", "codopant": "Ag", "share": 25}, "added_cations_1e14_per_cm2": {"Ag": 1.81, "Sc": 5.44}, "method": "Learned potentials made this structure. NEP89 quenched the two films, and PET-MAD relaxed them, and then, with every mass set to 25 u, melted the middle of the stack at 5000 K, held it at 3200 K for 4.5 ps, cooled it to 1400 K in 9 ps and then to 100 K, and relaxed it. r²SCAN at 500 eV (PAW, Γ point, dipole correction) then relaxed it for up to 12 steps, towards 0.12 eV/Å. Atoms tagged 0 stayed where the potentials put them, and those tagged 2 moved as one body. The undoped stacks' and crystalline oxides' values were calculated beforehand in the DFT code, with the same PAW files. A threshold shift is the vacuum step of a blank, which is the same stack with a layer of HfO₂, less this stack's.", "check_against_measurements": "This method missed its check: for six elements, differences between mean shifts were 0.32 V off, where 0.25 was allowed and predicting no change gives 0.44. That supports a large change's direction, and not its size. The other quantities are unchecked. No measured shift was compared for Ag. Measured with Sc alone, in other stacks: −0.05 V for a whole film of its oxide, with fixed charge taken out (Adachi et al., ECS Transactions 11(4), 157, 2007).", "limits": "There is no silicon channel, gate metal or fixed charge, and the layer was put at the interface by hand. The potentials have no explicit long-range electrostatics. PET-MAD's energies favour large dipoles more than r²SCAN's do, so it probably exaggerates differences between layers. The slab's free faces can set its gap. The melt's height is fixed by an assumed volume for each oxide, which the added thickness mostly repeats.", "note": "This is one small glass. Its step scatters from glass to glass by 0.6 to 1.2 V, depending on the layer, so only the mean of many is a prediction. A state's shares are as the DFT code divides it among the atoms, and another division would give other shares.", "zero_of_the_shifts": "The blank only adds HfO₂ to HfO₂, which should shift nothing, yet its vacuum step lies 0.26 ± 0.05 V from that of the stack with no layer, for an unknown cause. So the zero of these shifts is unsure by about that much, and those from the blank were mostly more negative than the measured ones.", "threshold_shift_of_all_cells_V": {"mean": -0.388, "standard_error": 0.074, "cells": 125, "mean_from_the_stack_with_no_layer": -0.122}, "r2SCAN": {"vacuum_step_hafnia_less_silica_eV": -1.314, "slab_gap_eV": 3.008, "highest_filled_state_shares": {"O": 0.41, "Si": 0.0, "Hf": 0.03, "Ag": 0.55, "Sc": 0.02}, "lowest_empty_state_shares": {"O": 0.4, "Si": 0.0, "Hf": 0.59, "Ag": 0.0, "Sc": 0.01}, "threshold_shift_V": -0.363, "largest_force_left_eV_per_angstrom": 0.113, "dopants": {"Ag": {"effective_coordination_number": 3.25, "oxygen_bond_angstrom": 2.289, "share_of_its_oxygens_on_Si": 0.43, "share_of_its_oxygens_on_Hf": 0.86}, "Sc": {"effective_coordination_number": 5.0, "oxygen_bond_angstrom": 2.087, "share_of_its_oxygens_on_Si": 0.29, "share_of_its_oxygens_on_Hf": 0.79}}, "Si_O_Si_bridges": 42, "oxygens_on_one_Si": 12, "O_O_bonds": 0}, "structure_from_the_learned_potentials": {"cell_angstrom": [10.5, 10.5, 29.0], "elements": "O O O O Si O O Si Si Si O O Si O O O O Si Si O O O O O Si Si O Si O O O O O Si Si Si O Si Si Si Si O O O O O O Si O O O O O O O O O O Si Si Si O O Si O O Si O O O Si O O O Hf O O Hf O O O Hf O O Hf O Hf Hf O O O O Hf Hf Hf O O O Hf Hf O O O O O O O Hf Hf Hf Hf O O Hf Hf O O O O Hf O O Hf Hf O Hf O Hf O O O Hf O O O O O O Hf O O O O O O O O Ag O O Sc Sc O Sc O Sc O Sc Ag O Sc O", "tags": "010010111110011101101110100110101000000001110010011010100001000001101110212112121222212221121112211222222211111112221111121121121212121222221211111111111111111111", "positions_angstrom": [[6.782, 2.084, 7.662], [10.171, 9.925, 12.434], [2.41, 1.189, 8.459], [6.141, 0.869, 5.422], [9.756, 8.98, 13.698], [6.708, 7.78, 6.69], [6.074, 4.509, 12.243], [10.44, 0.811, 11.647], [10.056, 5.325, 9.936], [7.08, 8.29, 12.272], [1.664, 4.1, 13.16], [4.824, 8.987, 5.543], [7.979, 6.825, 7.108], [5.09, 2.061, 12.209], [4.757, 5.899, 10.294], [10.266, 6.94, 10.358], [10.348, 5.186, 8.344], [2.462, 0.365, 9.851], [8.663, 7.143, 9.98], [9.706, 1.882, 8.064], [1.374, 0.799, 10.936], [8.337, 8.206, 13.352], [8.406, 5.511, 10.122], [5.014, 4.557, 7.859], [4.798, 2.048, 10.63], [10.426, 5.354, 6.728], [1.465, 5.712, 6.276], [0.197, 3.755, 12.498], [2.225, 9.322, 9.447], [2.702, 5.34, 8.554], [0.237, 4.248, 10.921], [10.083, 3.88, 6.172], [9.471, 4.374, 13.301], [9.359, 0.531, 8.898], [7.016, 2.098, 6.049], [4.957, 0.007, 6.15], [5.346, 5.989, 5.6], [6.513, 0.741, 8.519], [1.21, 9.049, 8.182], [5.143, 7.518, 6.21], [9.977, 2.309, 6.518], [7.781, 8.176, 10.82], [10.451, 2.13, 12.565], [9.569, 10.094, 14.919], [9.336, 6.486, 6.233], [7.905, 10.429, 8.537], [3.829, 0.68, 10.64], [2.366, 6.455, 7.427], [0.948, 1.643, 6.183], [4.138, 10.438, 17.554], [6.101, 1.391, 9.925], [7.331, 5.355, 7.298], [0.465, 8.14, 14.335], [8.602, 1.874, 5.709], [4.132, 3.382, 9.959], [1.222, 7.476, 7.972], [6.362, 3.542, 5.649], [3.753, 7.246, 7.073], [2.174, 0.802, 6.863], [5.166, 5.764, 11.903], [5.979, 4.816, 6.578], [10.334, 9.829, 8.457], [5.356, 10.391, 7.748], [4.13, 4.898, 9.175], [1.809, 9.721, 6.835], [5.971, 7.115, 12.408], [2.976, 4.774, 13.839], [3.577, 0.885, 6.042], [9.345, 0.903, 10.462], [2.808, 5.524, 15.275], [7.268, 2.575, 16.568], [8.545, 7.534, 8.428], [7.497, 5.82, 21.752], [7.347, 6.814, 17.814], [2.245, 6.94, 22.048], [2.07, 6.89, 20.01], [8.968, 6.403, 15.494], [9.247, 1.688, 22.05], [5.608, 1.841, 19.79], [7.495, 8.347, 21.56], [5.976, 9.642, 19.624], [3.995, 4.356, 23.148], [3.987, 3.099, 21.565], [5.746, 8.312, 23.511], [2.245, 1.691, 22.05], [7.708, 2.558, 14.947], [5.747, 6.938, 22.043], [3.995, 9.605, 23.146], [2.248, 5.506, 23.578], [0.276, 4.63, 15.808], [5.664, 2.848, 16.664], [0.492, 8.346, 21.562], [7.281, 0.689, 19.415], [3.918, 2.943, 19.143], [3.943, 6.261, 19.427], [5.749, 5.504, 23.572], [0.494, 3.097, 21.567], [5.044, 6.817, 16.161], [0.56, 1.17, 19.09], [5.747, 1.689, 22.048], [9.246, 3.061, 23.52], [2.243, 8.313, 23.518], [5.746, 0.253, 23.575], [2.247, 0.255, 23.576], [3.995, 0.574, 21.756], [7.495, 3.096, 21.564], [1.701, 9.734, 19.253], [8.942, 4.43, 15.252], [7.437, 7.852, 19.444], [0.781, 4.835, 19.55], [3.793, 9.798, 19.428], [0.022, 0.544, 17.303], [3.264, 2.644, 17.33], [0.496, 9.602, 23.147], [7.496, 9.601, 23.145], [9.247, 0.251, 23.576], [2.139, 8.15, 16.398], [8.267, 3.696, 17.095], [7.198, 8.974, 16.003], [4.696, 4.81, 16.152], [9.285, 7.078, 19.932], [7.496, 0.572, 21.758], [7.106, 6.984, 15.939], [3.986, 1.238, 16.016], [9.245, 8.31, 23.514], [8.798, 9.867, 16.844], [0.495, 3.13, 18.71], [7.498, 4.355, 23.145], [5.762, 6.791, 20.022], [9.245, 5.504, 23.574], [6.526, 5.002, 15.178], [0.496, 4.353, 23.151], [2.699, 4.478, 19.726], [5.745, 3.064, 23.516], [3.933, 8.044, 18.522], [0.496, 0.57, 21.757], [0.498, 5.819, 21.758], [2.245, 3.063, 23.522], [9.248, 6.938, 22.045], [3.987, 8.349, 21.562], [2.545, 1.572, 19.852], [3.995, 5.822, 21.757], [9.201, 1.321, 19.932], [10.186, 8.438, 17.111], [4.072, 9.737, 14.816], [4.628, 4.838, 18.202], [6.323, 9.69, 12.487], [1.127, 2.733, 15.938], [4.104, 3.67, 14.422], [3.74, 5.685, 12.721], [6.007, 3.205, 13.702], [4.023, 8.52, 16.403], [8.409, 9.536, 18.828], [1.089, 9.707, 15.803], [7.523, 1.126, 17.389], [4.72, 0.137, 13.125], [2.137, 0.894, 15.4], [0.62, 6.62, 16.045], [7.457, 0.339, 14.239], [5.36, 1.348, 14.531], [0.52, 7.995, 19.067], [0.659, 6.109, 18.08]]}, "structure_after_r2SCAN": {"cell_angstrom": [10.5, 10.5, 29.0], "elements": "O O O O Si O O Si Si Si O O Si O O O O Si Si O O O O O Si Si O Si O O O O O Si Si Si O Si Si Si Si O O O O O O Si O O O O O O O O O O Si Si Si O O Si O O Si O O O Si O O O Hf O O Hf O O O Hf O O Hf O Hf Hf O O O O Hf Hf Hf O O O Hf Hf O O O O O O O Hf Hf Hf Hf O O Hf Hf O O O O Hf O O Hf Hf O Hf O Hf O O O Hf O O O O O O Hf O O O O O O O O Ag O O Sc Sc O Sc O Sc O Sc Ag O Sc O", "tags": "010010111110011101101110100110101000000001110010011010100001000001101110212112121222212221121112211222222211111112221111121121121212121222221211111111111111111111", "positions_angstrom": [[6.782, 2.084, 7.662], [10.091, 10.025, 12.384], [2.41, 1.189, 8.459], [6.141, 0.869, 5.422], [9.523, 9.187, 13.656], [6.708, 7.78, 6.69], [5.994, 4.695, 12.262], [10.377, 0.909, 11.619], [9.951, 5.335, 9.908], [6.911, 8.434, 12.201], [1.45, 4.248, 13.111], [4.824, 8.987, 5.543], [7.979, 6.825, 7.108], [5.059, 2.186, 12.188], [4.722, 5.958, 10.25], [10.151, 6.932, 10.396], [10.348, 5.186, 8.344], [2.424, 0.399, 9.87], [8.558, 7.148, 9.985], [9.706, 1.882, 8.064], [1.31, 0.894, 10.906], [8.16, 8.374, 13.267], [8.298, 5.514, 10.057], [5.014, 4.557, 7.859], [4.769, 2.074, 10.619], [10.426, 5.354, 6.728], [1.465, 5.712, 6.276], [0.005, 3.842, 12.468], [2.193, 9.35, 9.47], [2.702, 5.34, 8.554], [0.093, 4.227, 10.87], [10.083, 3.88, 6.172], [9.265, 4.506, 13.208], [9.359, 0.531, 8.898], [7.016, 2.098, 6.049], [4.957, 0.007, 6.15], [5.346, 5.989, 5.6], [6.513, 0.741, 8.519], [1.21, 9.049, 8.182], [5.143, 7.518, 6.21], [9.977, 2.309, 6.518], [7.62, 8.178, 10.763], [10.311, 2.207, 12.566], [9.24, 10.38, 14.78], [9.336, 6.486, 6.233], [7.905, 10.429, 8.537], [3.775, 0.724, 10.688], [2.366, 6.455, 7.427], [0.948, 1.643, 6.183], [3.773, 10.927, 17.431], [6.056, 1.385, 9.916], [7.331, 5.355, 7.298], [0.195, 8.388, 14.372], [8.602, 1.874, 5.709], [4.106, 3.401, 9.944], [1.222, 7.476, 7.972], [6.362, 3.542, 5.649], [3.753, 7.246, 7.073], [2.174, 0.802, 6.863], [5.044, 5.9, 11.877], [5.979, 4.816, 6.578], [10.334, 9.829, 8.457], [5.356, 10.391, 7.748], [4.13, 4.898, 9.175], [1.809, 9.721, 6.835], [5.747, 7.313, 12.375], [2.766, 4.913, 13.759], [3.577, 0.885, 6.042], [9.282, 0.969, 10.439], [2.636, 5.756, 15.133], [7.007, 2.931, 16.433], [8.545, 7.534, 8.428], [7.093, 6.376, 21.626], [7.021, 7.188, 17.752], [1.841, 7.495, 21.923], [1.709, 7.429, 19.894], [8.593, 6.749, 15.415], [8.843, 2.243, 21.924], [5.218, 2.345, 19.668], [7.091, 8.902, 21.434], [5.549, 10.147, 19.539], [3.591, 4.911, 23.023], [3.583, 3.654, 21.44], [5.341, 8.867, 23.386], [1.841, 2.246, 21.924], [7.496, 2.869, 14.833], [5.343, 7.493, 21.918], [3.59, 10.16, 23.02], [1.844, 6.061, 23.452], [-0.004, 5.071, 15.714], [5.414, 3.217, 16.487], [0.088, 8.901, 21.436], [6.884, 1.153, 19.301], [3.531, 3.435, 19.03], [3.56, 6.744, 19.308], [5.344, 6.059, 23.446], [0.089, 3.652, 21.441], [4.659, 7.162, 16.191], [0.146, 1.594, 18.949], [5.342, 2.244, 21.922], [8.842, 3.616, 23.394], [1.839, 8.868, 23.392], [5.341, 0.808, 23.449], [1.842, 0.81, 23.45], [3.591, 1.129, 21.63], [7.091, 3.651, 21.438], [1.291, 10.229, 19.091], [8.688, 4.794, 15.133], [7.046, 8.315, 19.315], [0.36, 5.232, 19.478], [3.422, 10.295, 19.299], [-0.415, 0.964, 17.176], [3.051, 3.241, 17.128], [0.091, 10.157, 23.021], [7.092, 10.156, 23.019], [8.842, 0.806, 23.451], [1.754, 8.528, 16.44], [7.997, 4.065, 16.952], [6.824, 9.288, 15.838], [4.344, 5.093, 16.142], [8.882, 7.62, 19.839], [7.092, 1.127, 21.632], [6.704, 7.302, 15.881], [3.677, 1.687, 15.854], [8.841, 8.865, 23.389], [8.351, 10.256, 16.67], [0.135, 3.559, 18.578], [7.093, 4.91, 23.019], [5.355, 7.309, 19.914], [8.841, 6.059, 23.448], [6.137, 5.346, 15.111], [0.092, 4.908, 23.025], [2.289, 4.978, 19.592], [5.34, 3.619, 23.39], [3.575, 8.542, 18.433], [0.092, 1.125, 21.631], [0.094, 6.374, 21.632], [1.84, 3.618, 23.396], [8.844, 7.492, 21.919], [3.583, 8.904, 21.436], [2.139, 2.076, 19.71], [3.591, 6.378, 21.631], [8.803, 1.8, 19.811], [9.775, 8.869, 17.04], [3.641, 10.047, 14.686], [4.344, 5.259, 18.201], [6.228, 9.876, 12.397], [0.773, 3.135, 15.916], [3.788, 3.742, 14.392], [3.584, 5.746, 12.618], [5.74, 3.424, 13.731], [3.651, 8.895, 16.321], [7.956, 9.998, 18.673], [0.733, 10.115, 15.819], [7.184, 1.511, 17.263], [4.606, 0.294, 13.131], [1.792, 1.282, 15.4], [0.166, 7.065, 16.04], [7.543, 0.963, 13.523], [5.215, 1.501, 14.546], [0.138, 8.458, 18.968], [0.201, 6.54, 18.054]]}, "run_times": ["melt and quench of 2 cells with the learned potential PET-MAD, 64 runs (162 atoms): 1,986 to 4,595 s each on 4 vCPUs (AMD EPYC, Intel Xeon).", "r²SCAN relaxation, 125 runs (162 atoms): 136 to 668 s each on 16 vCPUs (AMD EPYC, Intel Xeon).", "HSE06 single point, 4 runs (162 atoms): 524 to 683 s each on 16 vCPUs (AMD EPYC)."]}